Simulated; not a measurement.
{"formula": "V12FeSi3", "space_group": "Pmmm", "property": "plasma frequency and Fermi velocity", "method": {"name": "r²SCAN", "program": "The DFT code and BoltzTraP2 26.3.1", "known_error": "In our tests on 28 metals, its plasma frequencies missed the measured ones by 13% in the median and were mostly too high, most of all in the magnets Fe and FeSn, at 1.7 and 2.6 times the measured."}, "notes": ["BoltzTraP2 interpolated the bands from 3172 irreducible k-points. The sums over the Fermi surface are at 300 K, without spin–orbit coupling. The plasma frequency is Drude's, unscreened. All electrons are taken to have one mean free path λ, which isn't calculated. Correlations that make electrons heavier are left out.", "These are the figures of the magnetic order that is given, and can change much with that order.", "The remaining notes are on the crystal's structure and ground state.", "r²SCAN puts the magnetic metals Cr, Fe and Co too low in energy beside many of their compounds, so one that has been made can seem unstable, most of all where that element is among its competing phases.", "r²SCAN can give a metal moments that are too large, or that the real one lacks, and can choose the wrong order."], "caution": "The crystal's structure or ground state is in some doubt; see the notes after the results.", "structure": {"cell": {"a": 4.655, "b": 4.663, "c": 9.352}, "sites": [["V", "2m", 0, 0.2527, 0], ["V", "2n", 0, 0.2442, 0.5], ["V", "2s", 0.5, 0, 0.1177], ["V", "2s", 0.5, 0, 0.3702], ["V", "4x", 0.2525, 0.5, 0.2477], ["Fe", "1f", 0.5, 0.5, 0], ["Si", "1h", 0.5, 0.5, 0.5], ["Si", "2q", 0, 0, 0.2506]], "relaxed_in": "r²SCAN", "starting_structure": "a calculated one from the Alexandria database"}, "values": {"plasma_frequency_eV": 2.33, "rms_fermi_velocity_1e5_m_per_s": 1.74, "resistivity_times_mean_free_path_1e-16_ohm_m2": 17.3, "lowest_plasma_frequency_eV": 2.3, "highest_plasma_frequency_eV": 2.4, "resistivity_times_mean_free_path_along_best_axis_1e-16_ohm_m2": 16.2, "resistivity_times_mean_free_path_along_worst_axis_1e-16_ohm_m2": 18.6, "spin_polarisation_of_current_percent": -18}, "ground_state": {"method": "r²SCAN", "program": "dft", "energy_above_hull_meV_per_atom": 3, "magnetic_order": "ferrimagnetic", "kind_of_order_is_decided_in_this_method": false}, "notes_on_the_results": {"notes": ["The plasma frequency is 2.40 eV along a, 2.31 along c and 2.30 along b, with a root mean square of 2.33.", "The resistivity times λ is 16.2 × 10⁻¹⁶ Ω m² along a, 17.2 along b and 18.6 along c, with a harmonic mean of 17.3.", "The mean plasma frequency is 1.50 eV for the majority spin and 1.79 eV for the minority spin, which add in squares. In these sums the two spins have 0.37 and 0.51 states per eV and atom, with root-mean-square velocities of 1.71 and 1.75 × 10⁵ m/s. With one relaxation time, the current's spin polarisation is 18%, in favour of the minority spin.", "The remaining notes are on the crystal's structure and ground state.", "The magnetic order is undecided, since the lowest states are too close to rank with confidence."]}, "run_times": {"this_property": ["r²SCAN single point with band energies, 17 runs (16 atoms, 448 k-points, spin-polarised): from 42 s (bands at 80 k-points) to 85 s (bands at 320 k-points) on 16 vCPUs (AMD EPYC), summing to 18 min.", "BoltzTraP2, band interpolation and Boltzmann transport, 4 runs (16 atoms): from 6 s (26 bands, 80 irreducible k-points) to 13 s (27 bands, 1,160 irreducible k-points) on 4 vCPUs (AMD EPYC), summing to 34 s.", "BoltzTraP2, band interpolation and Boltzmann transport (16 atoms, 27 bands, 3,172 irreducible k-points): 48 s on 32 vCPUs (AMD EPYC).", "Together these used 5.4 vCPU-hours."]}}